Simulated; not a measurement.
{"formula": "PbInCrF6", "space_group": "P-31c", "property": "relaxed structure and formation energy", "method": {"name": "r²SCAN+U (U = 1 eV on Cr)", "program": "dft", "known_error": "On oxides and halides with a U in our tests, it missed measured formation enthalpies by 0.03 eV per atom and volumes by 1% on average. Its competing phases and elements may have used any of our builds. Put on one zero, their energies agreed within 0.13 meV per atom in nine of ten, but about one magnetic run in fifty ended in another state."}, "notes": ["A learned potential took the relaxation's first steps, and DFT finished it. No distortion of lower symmetry was looked for, except any that an order of spins or orbitals brings, so the crystal may be unstable against one.", "The values with spin–orbit coupling rest on a further run, with no atom moved and the spins started along c. All the others leave it out. In our tests on four compounds of Pb, formation energies lay 0.12 eV per atom below measured enthalpies on average without the coupling, and 0.03 below with it.", "The hull is built from a list of measured and predicted phases of these elements, in the same method. Most of those were relaxed by a learned potential and then loosely by DFT, which in a few left the potential's cell as it was.", "The energies of the metals with a U, and of O₂, F₂ and Cl₂, each have a shift that is fitted to measured formation enthalpies.", "In our tests on fluorides of Cr and Co, the method favoured the metal's higher valence by about 0.2 eV per metal atom, which bears on the energy above the hull.", "The formation energy is relative to fcc Pb, tetragonal In, Cr's fitted energy and F₂'s fitted energy.", "Our list of phases has no other structure of this formula, so none was compared.", "In our tests on five chlorides and bromides, the gap in r²SCAN with a U was up to 1.5 eV too narrow. We have tested no fluoride, whose gap may be several eV too narrow.", "With spin–orbit coupling a gap in r²SCAN+U is usually too narrow, so it needn't be nearer the real one than the gap without.", "r²SCAN+U can choose the wrong magnetic order, or give one to a crystal that really has none."], "caution": "Some of these results are doubtful; see the notes after them.", "structure": {"cell": {"a": 6.104, "c": 9.119}, "sites": [["Pb", "2b", 0, 0, 0], ["In", "2c", "1/3", "2/3", 0.25], ["Cr", "2d", "2/3", "1/3", 0.25], ["F", "12i", 0.0878, 0.3967, 0.6289]], "relaxed_in": "r²SCAN+U (U = 1 eV on Cr)", "before_relaxation": {"source": "a calculated one from the Alexandria database", "space_group": "P-31c", "cell": {"a": 6.145, "c": 9.529}, "sites": [["Pb", "2b", 0, 0, 0], ["In", "2c", "1/3", "2/3", 0.25], ["Cr", "2d", "2/3", "1/3", 0.25], ["F", "12i", 0.0856, 0.3923, 0.6313]]}}, "values": {"formation_energy_eV_per_atom": -2.557, "energy_above_hull_meV_per_atom": 90, "band_gap_eV": 2.32, "gap_is_direct": true, "least_direct_gap_eV": 2.32, "density_g_per_cm3": 5.51, "volume_Å3_per_atom": 16.35, "magnetic_order": "ferromagnetic", "kind_of_order_is_decided_in_this_method": false, "net_moment_μB_per_formula_unit": 3.0, "formation_energy_with_spin_orbit_eV_per_atom": -2.512, "band_gap_with_spin_orbit_eV": 1.99, "dimensions_of_bonding": 3, "is_polar": false, "nearest_neighbours_Å": {"Cr–F": 1.93, "Pb–F": 2.5, "In–F": 2.64}, "neighbours": {"Pb": "6 F at 2.50 Å [PbF₆ octahedron, angles 80 to 100°]", "In": "6 F at 2.64 Å", "Cr": "6 F at 1.93 Å [CrF₆ octahedron, angles 84 to 95°]", "F": "1 Cr at 1.93 Å, 1 Pb at 2.50 Å and 1 In at 2.64 Å"}, "shortest_distances_of_other_pairs_Å": {"In–Cr": 3.52}, "lowest_mixture_of_other_formulas": [{"formula": "Pb5Cr3F19", "space_group": "I4cm", "share_of_atoms": 0.4, "formation_energy_eV_per_atom": -2.813}, {"formula": "CrF3", "space_group": "R-3c", "share_of_atoms": 0.267, "formation_energy_eV_per_atom": -3.044, "structure_is_from": "the Materials Project"}, {"formula": "PbInF5", "space_group": "C2/c", "share_of_atoms": 0.259, "formation_energy_eV_per_atom": -2.737, "structure_is_from": "Alexandria"}, {"formula": "In", "share_of_atoms": 0.074}], "energy_above_that_mixture_meV_per_atom": 90}, "notes_on_the_results": {"notes": ["The lowest orders that were compared lie within 1 meV per magnetic atom of each other, so in this method the crystal would order only below about 10 K, if at all, unless other pairs of spins couple more strongly.", "Through its 6 F, Pb shares corners with 6 In and 6 Cr. Through its 6 F, In shares edges with 3 Cr, and corners with 6 Pb. Through its 6 F, Cr shares edges with 3 In, and corners with 6 Pb.", "The magnetic order is undecided, since the lowest states are too close to rank with confidence.", "The gap depends on the order: in r²SCAN+U and on the same k-points, another state, with opposed spins and no net moment, has a gap that is 0.17 eV wider.", "Occupations of the d shells' natural orbitals, out of 1 for each spin, with U = 1 eV on Cr: Cr, majority 0.98 × 3, 0.24 × 2 and minority 0.20 × 2, 0.09 × 2, 0.08.", "The band gap is direct, at M. Both edges of the gap belong to the majority spin."]}, "run_times": {"relaxation_and_ground_state": ["The learned potential PET-OMat, first guess at the structure, which DFT may not use (18 atoms): 10 s on 4 vCPUs (AMD EPYC).", "r²SCAN+U single point, 6 runs: from 8 s (18 atoms, 24 k-points, light settings) to 17 s (36 atoms, 12 k-points, spin-polarised, light settings) on 4 vCPUs (Intel Xeon), summing to 76 s.", "r²SCAN+U single point, 3 runs (36 atoms, 12 k-points, spin-polarised, light settings): 8 to 16 s each on 16 vCPUs (Intel Xeon), summing to 36 s.", "r²SCAN+U relaxation, 3 runs (18 atoms, spin-polarised): from 16 s to 17 s (both of those: 144 k-points, 2 steps) on 16 vCPUs (Intel Xeon), summing to 50 s.", "r²SCAN+U single point with band energies, 2 runs (18 atoms, 144 k-points, spin-polarised): 15 s (bands at 50 k-points) and 20 s (bands at 20 k-points) on 16 vCPUs (Intel Xeon).", "r²SCAN+U single point with band energies (18 atoms, 24 k-points, bands at 8 k-points, spin-polarised): 24 s on 4 vCPUs (Intel Xeon).", "r²SCAN+U+SOC single point with band energies, 2 runs (18 atoms, 24 k-points): 14 s (bands at 8 k-points) and 25 s (with a search for the band edges over many further k-points) on 16 vCPUs (Intel Xeon).", "Together these used 50 vCPU-minutes."]}}